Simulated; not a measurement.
{"formula": "BaSrMgWO6", "space_group": "F-43m", "property": "lattice thermal conductivity", "of": {"temperature_K": 600}, "method": {"name": "the phonons' Boltzmann equation with three-phonon, four-phonon and isotope scattering, and wave-like tunnelling between branches, on forces from r²SCAN", "program": "The DFT code, phono3py 4.13 and FourPhonon 1.3, with our own scripts for the force constants", "known_error": "In our tests near 300 K, some in PBEsol, crystals that were too anharmonic for this method or had imaginary modes came out at 0.3 to 4 times the measured value."}, "notes": ["Ba and Sr are ordered here on sites with like surroundings, over which a real sample may mix them at random. The conductivity is the ordered model's. Scattering by disorder is left out, so the disordered alloy's may be several times lower, above all where it mixes unlike masses.", "Wavevectors q are in the reciprocal axes of the conventional cell.", "The values leave out spin–orbit coupling.", "The remaining notes are on the crystal's structure and ground state.", "In a wide-gap oxide of Ti, V, Nb, Ta, Mo or W, the gap in r²SCAN is typically 0 to 15% below the measured edge of absorption, by our tests."], "caution": "Some of these results are doubtful; see the notes after them.", "structure": {"cell": {"a": 8.017}, "sites": [["Ba", "4a", 0, 0, 0], ["Sr", "4b", 0.5, 0.5, 0.5], ["Mg", "4c", 0.25, 0.25, 0.25], ["W", "4d", 0.75, 0.75, 0.75], ["O", "24g", 0.5101, 0.25, 0.25]], "relaxed_in": "r²SCAN", "starting_structure": "a calculated one from the Materials Project"}, "values": {"conductivity_W_per_m_K": null}, "ground_state": {"method": "r²SCAN", "program": "dft", "energy_above_hull_meV_per_atom": 11, "magnetic_order": "none"}, "notes_on_the_results": {"notes": ["The conductivity isn't settled, since at 600 K the calculated widths of its phonons are on average 9.1% of their frequencies, and we trust this perturbation theory only up to 8%. Without four-phonon scattering, whose calculated rates are unsure once they are so high, the mean width would be 4.3%. The fitted force constants give no imaginary phonon.", "The solution itself came to 1.42 W/(m K), as a mean over directions. That and the figures below may be far off, and count as no values. In our tests, crystals that were too anharmonic mostly came out at 0.4 to 0.9 times their measured conductivities, but CuI at 4 times. The force constants were fitted to the forces in 68 randomly displaced supercells, with Born charges found by perturbation theory with r²SCAN.", "The heat capacity is 3.01 MJ/(m³ K). In displacements as large as classical thermal motion's, the cubic forces are 20% of the harmonic ones. The strongest bonds set that figure, which says little of a loosely held atom. Over all the modes, most of which carry little heat, the phonons' widths are on average 9.1% of their frequencies, and would be 4.3% without four-phonon scattering. Four-phonon collisions make 42% of the scattering of those that carry the heat.", "Half of the heat is carried by phonons below 137 cm⁻¹, and nine tenths below 413, in a spectrum that reaches 836 and whose widest gap runs from 492 to 556. Half is carried by free paths of over 0.81 nm, in modes that hold 6.9% of the heat capacity. Half is carried by phonons that are faster than 2.5 km/s, and half by those that live longer than 0.37 ps. These medians follow whichever modes still carry the heat, so more scattering can raise them.", "By frequency, in steps of 100 cm⁻¹ from zero, the shares of the heat are 38, 24, 6, 21, 5 and 3%, with 3% above 600. By branch, counted from the lowest at each wavevector, the first 6 carry 11, 17, 4, 5, 1 and 5%, and the other 24 together 58%.", "These are the 8 modes with the largest shares of the heat on this mesh of 729 wavevectors, each with its number of equivalent wavevectors, its frequency, speed and lifetime, and their joint share: branch 2 at q = (1/3, 1/9, 1/9), ×24, 51 cm⁻¹, 2.8 km/s, 2.9 ps, 3.8%; branch 2 at q = (2/9, 2/9, 0), ×12, 47 cm⁻¹, 3.2 km/s, 3.7 ps, 3.4%; branch 4 at q = (1/3, 1/9, 1/9), ×24, 85 cm⁻¹, 4.5 km/s, 0.77 ps, 2.6%; branch 2 at q = (1/9, 1/9, 1/9), ×8, 26 cm⁻¹, 3.0 km/s, 3.6 ps, 2.6%; branch 1 at q = (1/9, 1/9, 1/9), ×8, 26 cm⁻¹, 3.0 km/s, 3.6 ps, 2.6%; branch 1 at q = (2/9, 0, 0), ×6, 32 cm⁻¹, 3.2 km/s, 3.9 ps, 2.2%; branch 2 at q = (2/9, 0, 0), ×6, 32 cm⁻¹, 3.2 km/s, 3.9 ps, 2.2%; branch 3 at q = (1/9, 1/9, 1/9), ×8, 50 cm⁻¹, 6.0 km/s, 0.75 ps, 2.1%. The modes nearest Γ also stand for the longer waves that the mesh misses, so their shares, and those of the lowest frequencies, depend on the mesh. The four-phonon rates are sampled at random, so the lifetime and share of a mode that is scattered mostly that way can be far off.", "It would be 79% higher without four-phonon scattering, the same with one isotope of each element, and 1% lower by relaxation times, which treat every collision as resisting the flow. Tunnelling between modes gives 43% of it, or 0.60 W/(m K), which is left out of the shares of the heat above. Our own correction for the longest sound waves, which phono3py's mesh samples poorly, gives 4% of the conductivity. In grains of 100 nm, whose walls scatter every phonon, it is 1.40 W/(m K), or 99% as much. That includes 0.60 W/(m K) of tunnelling, which was calculated again with the walls' scattering added to the modes' widths. Of the heat in those grains, tunnelling aside, half is carried below 141 cm⁻¹ and nine tenths below 414, and the lowest three branches carry 30%. Tunnelling isn't calculated again for the mean values without four-phonon scattering and with one isotope of each element, but is held at 0.60 W/(m K).", "By the fitted force constants, the lowest optical mode at Γ is 40 cm⁻¹, with 100% of its kinetic energy on O; and the lowest mode of the waves that double the cell, at L, is 76 cm⁻¹, moving the atoms mostly across the wavevector, with 38% of its kinetic energy on Sr, 27% on W, 24% on Ba and 11% on O. A mode can be low because its atoms are heavy, so these shares needn't show which atom is held most loosely.", "At 600 K its phonons are strongly damped. Heat then also shifts their frequencies, which is left out, and can change the value by a third or more.", "In its harmonic spectrum, by frozen waves, a mode at Γ or on the zone's boundary is too soft, beside the calculation's noise, to be sure of its frequency or that it's real."]}, "run_times": {"this_property": ["Drawing of randomly displaced supercells: 2 s on 4 vCPUs (AMD EPYC).", "r²SCAN single point, 52 runs: from 8 s (30 atoms, 12 k-points) to 25 s (40 atoms, 12 k-points) on 4 vCPUs (AMD EPYC), summing to 15 min.", "r²SCAN single point, 20 runs (50 atoms): from 7 s to 11 s (both of those: 9 k-points) on 16 vCPUs (AMD EPYC), summing to 3.1 min.", "r²SCAN DFPT permittivity and Born charges with their ground state (10 atoms, 4×4×4 k-mesh, further k-points of its own for the field's response): 12 s on 4 vCPUs (AMD EPYC).", "phono3py and FourPhonon, phonon Boltzmann transport with three-phonon scattering and randomly sampled four-phonon processes, after a fit of force constants to given forces (10 atoms, 729 three-phonon q-points): 42 s on 16 vCPUs (Intel Xeon).", "Together these used 2.0 vCPU-hours."]}}